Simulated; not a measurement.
{"reaction": "W(NEtMe)6 → W(NEtMe)5 + NEtMe", "what": "Loss of NEtMe from hexakis(ethylmethylamido)tungsten as a radical, in the gas", "ligands": {"NEtMe": "ethylmethylamido"}, "about": "Each species is calculated as one uncharged molecule in vacuum, in its lowest form found, whatever its form in a real solid, liquid or vapour. Molecules are chosen to fill series, and some have never been made.", "series": ["Loss of X from WX6 as a radical, in the gas", "Loss of NEtMe from W(NEtMe)Z5 as a radical, in the gas"], "method": {"program": "The DFT code, in Gaussian basis sets, with all electrons and scalar relativity (X2C).", "structures": "Shapes, conformers and spins were searched with the learned potential OrbMol-v2. The lowest few of each spin were then relaxed in PBE0-D3(BJ), which also gave the harmonic vibrations. That used x2c-TZVPPall on C and H, and the energies' basis on other atoms.", "energies": "Single points on those structures, each with a search for lower electronic states, in x2c-TZVPPall (quadruple zeta from K on) with added diffuse functions, and with no counterpoise correction. Open shells are unrestricted, and so is a singlet where that lowers it. Each species has the spin that is lowest in ωB97M-V, which is the main method. ωB97M(2) is a double hybrid. Its second-order term can fail badly for a partly filled d shell, above all in the first row.", "thermal_terms": "An ideal gas at 1 bar, of rigid rotors with PBE0-D3(BJ)'s unscaled harmonic vibrations. The entropy of modes under about 100 cm⁻¹ is damped by Grimme's formula. Only one conformer counts, so entropies and free energies of floppy molecules are rough. All the methods share these terms, and the spin–orbit shift.", "charges_and_bond_orders": "Intrinsic charges and spin populations come from the DFT code's own form of intrinsic atomic orbitals, and bond orders are Wiberg–Mayer indices in similar orbitals.", "spin_orbit_coupling": "Its shift is that of self-consistent two-component PBE0, in a triple-zeta basis with spin–orbit core potentials on heavy atoms. A light degenerate radical has its first-order lowering instead, and a free F, Cl or Br atom has its hydride's shift plus that lowering (an atom's from the DFT code's built-in PBE atom)."}, "check_against_measurements": "This reaction counts as unchecked, as the check had too few cases like it. On 30 measured transition metals' bond enthalpies (nearly all to F, Cl or methyl, and none of them to Zr or Hf), ωB97M-V is off by a mean of 18 kJ/mol (4.8%), and passes the marks that were set beforehand.", "check_of_the_search": "Of 139 random reactions that were searched again, with 2.5 times the effort and other random starts, 0 of 263 species and 2 of 32 saddles came out over 4 kJ/mol lower. The largest fall in a barrier was 41 kJ/mol (13%). The reaction enthalpies moved by a mean of 0.1 kJ/mol (0.04%). That leaves out 1 whose repeat hadn't ended.", "products_less_reactants": {"enthalpy_at_298_K_kJ_per_mol": {"ωB97M-V": 184.0, "PBE0-D3(BJ)": 189.0, "r²SCAN-D4": 211.2, "ωB97M(2)": 238.0}, "agreement": "The 4 values agree on its sign. They span 54 kJ/mol, or 29% of ωB97M-V's.", "its_parts_kJ_per_mol": {"ωB97M-V electronic energy": 204.7, "spin–orbit shift": -2.5, "PBE0-D3(BJ) zero-point energy": -25.0, "heating to 298 K": 6.8}, "PBE0-D3(BJ)_entropy_at_298_K_J_per_mol_K": 255, "ωB97M-V_Gibbs_energy_at_1_bar_kJ_per_mol": {"298 K": 108, "500 K": 58, "700 K": 11}, "D3(BJ)_dispersion's_part_of_PBE0's_value_kJ_per_mol": 46.3}, "the_broken_bond_in_PBE0-D3(BJ)": {"ligand": "NEtMe", "distances_Å": {"W–N": 2.031}, "bond_order": 0.86, "relaxed_force_constant_N_per_m": 270, "ligand's_intrinsic_charge_e": -0.27, "ligand's_Bader_charge_e": -0.46, "electronic_energy_to_part_the_unrelaxed_fragments_kJ_per_mol": 329, "their_relaxation_afterwards_kJ_per_mol": {"the rest": -108, "the ligand": -11}}, "ceilings_on_the_rate": {"method": "A rough ceiling, as no path was searched: the equilibrium constant, times the rate at which the two products would rejoin if every collision of hard spheres 5 Å across did so, and at most kT/h. A barrier to rejoining, a change of spin or the need to line up makes the real rate lower, perhaps by powers of ten. It's the forward rate alone, in the high-pressure limit, so a small molecule at a reactor's pressure can be far slower, and a surface far faster. The rates aren't checked against measurements, and an error of 10 kJ/mol changes one 8-fold at 300 °C. The methods share their entropies, whose error can be tenfold too, and isn't in the spread.", "200 °C": {"log10_of_the_rate_per_s": {"ωB97M-V": 2.6, "PBE0-D3(BJ)": 2.0, "r²SCAN-D4": -0.5, "ωB97M(2)": -3.4}, "spread_across_methods_in_powers_of_ten": 6.0, "in_ωB97M-V": {"set_by": "the products' parting", "ΔH_kJ_per_mol": 183, "log10_of_the_prefactor_of_exp(−ΔH/RT)_per_s": 22.8}}, "300 °C": {"log10_of_the_rate_per_s": {"ωB97M-V": 6.0, "PBE0-D3(BJ)": 5.5, "r²SCAN-D4": 3.5, "ωB97M(2)": 1.0}, "spread_across_methods_in_powers_of_ten": 4.9, "in_ωB97M-V": {"set_by": "the products' parting", "ΔH_kJ_per_mol": 182, "log10_of_the_prefactor_of_exp(−ΔH/RT)_per_s": 22.6}}, "400 °C": {"log10_of_the_rate_per_s": {"ωB97M-V": 8.3, "PBE0-D3(BJ)": 7.9, "r²SCAN-D4": 6.2, "ωB97M(2)": 4.1}, "spread_across_methods_in_powers_of_ten": 4.2, "in_ωB97M-V": {"set_by": "the products' parting", "ΔH_kJ_per_mol": 181, "log10_of_the_prefactor_of_exp(−ΔH/RT)_per_s": 22.4}}}, "species": [{"species": "W(NEtMe)6", "name": "hexakis(ethylmethylamido)tungsten", "formula": "C18H48N6W", "spin": "singlet", "starts_relaxed": {"by the learned potential": 64, "by DFT, until clearly higher": 2}, "in_PBE0-D3(BJ)": {"bonds_to_the_centre": [{"ligand": "NEtMe", "count": 6, "distances_Å": {"W–N": 2.03}, "bond_order": 0.86, "relaxed_force_constant_N_per_m": 271, "ligand's_intrinsic_charge_e": -0.27}], "angles_degrees": {"N–W–N": [88, 89, 90, 91, 92, 177, 178, 179]}, "centre's_charge_e": {"intrinsic": 1.62, "Bader": 2.74}, "dipole_moment_D": 0.16, "highest_filled_level_eV": -5.52, "orbital_gap_eV": 4.37, "zero_point_energy_kJ_per_mol": 1756.0, "entropy_at_298_K_J_per_mol_K": 853, "strongest_harmonic_infrared_bands_[cm⁻¹,km/mol]": [[896, 326], [1023, 640], [2965, 250], [2978, 848], [3053, 257]], "atoms_Å": "W 0.000 0.000 0.000; C 1.818 -2.919 -2.232; C 1.319 -1.491 -2.407; N 1.477 -0.636 -1.238; C 2.854 -0.190 -1.192; H 1.232 -3.448 -1.481; H 2.867 -2.957 -1.933; H 1.726 -3.460 -3.177; H 0.270 -1.519 -2.689; H 1.863 -1.040 -3.251; H 3.042 0.402 -0.305; H 3.556 -1.034 -1.193; H 3.097 0.418 -2.077; C -1.078 -3.107 2.638; C -0.355 -1.769 2.545; N 0.354 -1.519 1.298; C 1.461 -2.447 1.204; H -1.555 -3.193 3.617; H -0.399 -3.954 2.531; H -1.855 -3.197 1.879; H -1.073 -0.970 2.696; H 0.364 -1.725 3.378; H 2.136 -2.163 0.405; H 2.022 -2.479 2.148; H 1.125 -3.474 1.006; C 3.334 0.363 2.352; C 1.879 0.814 2.356; N 1.325 1.127 1.045; C 1.791 2.442 0.656; H 3.997 1.106 1.906; H 3.672 0.197 3.377; H 3.452 -0.570 1.802; H 1.798 1.708 2.992; H 1.274 0.046 2.828; H 2.867 2.555 0.832; H 1.604 2.633 -0.395; H 1.295 3.230 1.241; C -3.646 -0.265 2.107; C -2.927 0.448 0.969; N -1.506 0.687 1.176; C -1.343 1.594 2.294; H -3.594 0.292 3.043; H -4.702 -0.381 1.853; H -3.233 -1.259 2.280; H -3.425 1.417 0.811; H -3.050 -0.129 0.058; H -2.092 2.398 2.258; H -0.356 2.043 2.288; H -1.473 1.093 3.262; C -2.386 2.903 -1.643; C -1.057 2.780 -0.909; N -0.290 1.586 -1.233; C 0.355 1.787 -2.512; H -2.881 3.836 -1.363; H -2.260 2.912 -2.727; H -3.049 2.077 -1.387; H -0.447 3.665 -1.142; H -1.244 2.807 0.161; H -0.359 2.122 -3.275; H 1.129 2.568 -2.454; H 0.820 0.876 -2.869; C -2.960 -2.950 -0.614; C -1.522 -2.547 -0.910; N -1.298 -1.120 -1.080; C -2.048 -0.661 -2.231; H -3.337 -2.453 0.280; H -3.010 -4.028 -0.446; H -3.635 -2.717 -1.439; H -1.207 -3.066 -1.829; H -0.877 -2.900 -0.110; H -1.732 0.334 -2.521; H -1.913 -1.342 -3.083; H -3.127 -0.621 -2.035"}}, {"species": "W(NEtMe)5", "name": "pentakis(ethylmethylamido)tungsten", "formula": "C15H40N5W", "spin": "doublet", "⟨S²⟩_in_ωB97M-V": 0.756, "starts_relaxed": {"by the learned potential": 60, "by DFT, until clearly higher": 3}, "in_PBE0-D3(BJ)": {"bonds_to_the_centre": [{"ligand": "NEtMe", "count": 1, "distances_Å": {"W–N": 1.978}, "bond_order": 0.93, "relaxed_force_constant_N_per_m": 317, "ligand's_intrinsic_charge_e": -0.29}, {"ligand": "NEtMe", "count": 2, "distances_Å": {"W–N": 1.948}, "bond_order": 1.05, "relaxed_force_constant_N_per_m": 347, "ligand's_intrinsic_charge_e": -0.21}, {"ligand": "NEtMe", "count": 1, "distances_Å": {"W–N": 2.115}, "bond_order": 0.69, "relaxed_force_constant_N_per_m": 182, "ligand's_intrinsic_charge_e": -0.44}, {"ligand": "NEtMe", "count": 1, "distances_Å": {"W–N": 2.003}, "bond_order": 0.89, "relaxed_force_constant_N_per_m": 286, "ligand's_intrinsic_charge_e": -0.3}], "angles_degrees": {"N–W–N": [86, 87, 90, 93, 97, 115, 116, 129, 175]}, "centre's_charge_e": {"intrinsic": 1.47, "Bader": 2.44}, "centre's_intrinsic_spin_population": 0.83, "dipole_moment_D": 1.6, "highest_filled_level_eV": -3.79, "orbital_gap_eV": 2.9, "zero_point_energy_kJ_per_mol": 1453.3, "entropy_at_298_K_J_per_mol_K": 794, "strongest_harmonic_infrared_bands_[cm⁻¹,km/mol]": [[1017, 354], [2891, 161], [2945, 165], [2978, 286], [2989, 341]], "atoms_Å": "W 0.000 0.000 0.000; C 0.771 -0.675 3.780; C -0.479 -0.594 2.914; N -0.406 0.432 1.887; C -0.482 1.757 2.460; H 0.958 0.254 4.320; H 1.647 -0.887 3.163; H 0.670 -1.473 4.518; H -0.637 -1.562 2.439; H -1.352 -0.411 3.559; H -1.382 1.842 3.084; H 0.378 2.000 3.095; H -0.543 2.511 1.682; C 3.059 -1.378 -2.259; C 2.839 -0.607 -0.966; N 1.636 -1.024 -0.260; C 1.826 -2.312 0.385; H 3.182 -2.449 -2.091; H 2.216 -1.236 -2.937; H 3.962 -1.019 -2.759; H 3.713 -0.732 -0.311; H 2.745 0.453 -1.189; H 2.069 -3.101 -0.334; H 0.931 -2.614 0.924; H 2.655 -2.256 1.102; C -0.362 0.200 -4.001; C -0.106 1.112 -2.812; N -0.826 0.722 -1.620; C -2.238 1.007 -1.661; H -0.062 -0.824 -3.772; H 0.209 0.540 -4.868; H -1.416 0.187 -4.286; H 0.959 1.116 -2.576; H -0.368 2.145 -3.082; H -2.713 0.764 -0.708; H -2.419 2.072 -1.858; H -2.758 0.429 -2.435; C 1.791 3.765 -1.357; C 0.800 3.052 -0.441; N 1.205 1.737 -0.013; C 2.350 1.823 0.859; H 1.395 4.736 -1.665; H 2.744 3.944 -0.857; H 1.988 3.176 -2.255; H -0.164 2.978 -0.949; H 0.633 3.711 0.433; H 2.536 0.869 1.355; H 2.200 2.577 1.649; H 3.279 2.103 0.341; C -2.136 -2.705 -1.984; C -1.141 -2.688 -0.831; N -1.265 -1.552 0.066; C -2.522 -1.588 0.779; H -1.935 -3.556 -2.638; H -2.049 -1.794 -2.576; H -3.167 -2.794 -1.639; H -0.133 -2.687 -1.249; H -1.248 -3.622 -0.256; H -2.640 -2.529 1.337; H -2.585 -0.760 1.482; H -3.383 -1.512 0.103"}}, {"species": "NEtMe", "name": "ethylmethylaminyl radical", "formula": "C3H8N", "smiles": "CC[N]C", "spin": "doublet", "⟨S²⟩_in_ωB97M-V": 0.754}], "run_times": ["search over shapes, conformers and spins, with the learned potential OrbMol-v2, 3 runs (12 to 73 atoms): 22 to 2,806 s each on 4 vCPUs (AMD EPYC, Intel Xeon).", "PBE0-D3(BJ) relaxations and vibrations, in the DFT code (73 atoms): 134 s on one H200.", "single points in four functionals, with PBE0's charges and bond orders, in the DFT code (73 atoms): 75 s on one H200.", "PBE0-D3(BJ) relaxations and vibrations, in the DFT code (61 atoms): 6,732 s on 32 vCPUs (AMD EPYC).", "single points in four functionals, with PBE0's charges and bond orders, in the DFT code (61 atoms): 1,393 s on 32 vCPUs (AMD EPYC).", "PBE0-D3(BJ) relaxations and vibrations, in the DFT code (12 atoms): 32 s on 4 vCPUs (AMD EPYC).", "single points in four functionals, with PBE0's charges and bond orders, in the DFT code (12 atoms): 47 s on 4 vCPUs (AMD EPYC).", "PBE0 single points without and with spin–orbit coupling, in the DFT code, 2 runs (61 to 73 atoms): 61 to 585 s each on 32 vCPUs (AMD EPYC).", "PBE0 single points without and with spin–orbit coupling, in the DFT code (12 atoms): 33 s on 4 vCPUs (AMD EPYC).", "PBE0-D3(BJ) single points of the two unrelaxed fragments, in the DFT code (61 atoms): 51 s on 32 vCPUs (AMD EPYC)."]}